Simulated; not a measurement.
{"formula": "MgGa2S4", "space_group": "C2/c", "property": "the electronic and static permittivities, Born charges and optical vibrations at Γ", "method": {"name": "the dielectric response, starting from the crystal as relaxed in PBEsol", "program": "our DFT code", "run_in": "PBEsol", "as_run": ["Our DFT code calculated the response to a field and the vibrations at Γ by perturbation theory in PBEsol, for the relaxed crystal. The k-mesh may be coarse for the vibrations. It wasn't refined further, since a small error in their forces would change the static permittivity by under 4%."], "by_quantity": ["birefringence: PBEsol, of the electrons alone, at long wavelengths; in size", "refractive index: PBEsol, of the electrons alone, at long wavelengths"], "in_general": "Perturbation theory gives the electronic permittivity and, except in most magnets, the Born charges. Where it can't take the ground state's functional, another stands in. Harmonic vibrations give the ions' part. Against measurements, r²SCAN's electronic permittivity was typically 5% off (HSE06's 2%), at worst 31% high or 66% low, and the top frequency 3%. Across 120 crystals, r²SCAN's static permittivity was typically 4% off below 20, and 21% above. Our DFT code gives the electrons' response and force constants. A repeat uses VASP. Our own scripts take slopes where runs give only forces or Berry phases, impose symmetry and sum rules, find the modes, and apply Gonze and Lee's formulas."}, "caution": "Some of these results are doubtful; see the notes after them.", "structure": {"cell": {"a": 12.765, "b": 22.573, "c": 6.375, "beta": 108.58}, "sites": [["Mg", "4e", 0, 0.0439, 0.25], ["Mg", "4e", 0, 0.2188, 0.25], ["Mg", "4e", 0, 0.869, 0.25], ["Ga", "8f", 0.1854, 0.2999, 0.8541], ["Ga", "8f", 0.2097, 0.3752, 0.382], ["Ga", "8f", 0.2143, 0.4596, 0.8835], ["S", "8f", 0.1053, 0.0444, 0.9774], ["S", "8f", 0.1075, 0.1324, 0.4781], ["S", "8f", 0.1133, 0.3034, 0.487], ["S", "8f", 0.1274, 0.2169, 0.9957], ["S", "8f", 0.1266, 0.3824, 0.0001], ["S", "8f", 0.1355, 0.4595, 0.4993]], "relaxed_in": "PBEsol", "starting_structure": "a calculated one from the Materials Project"}, "values": {"electronic_permittivity": 5.85, "static_permittivity": 10.1, "refractive_index": 2.418, "birefringence": 0.075, "lowest_optical_vibration_at_Γ_in_cm⁻¹": 54, "highest_vibration_at_Γ_without_the_longitudinal_shift_in_cm⁻¹": 439, "highest_vibration_at_Γ_with_the_longitudinal_shift_in_cm⁻¹": 439}, "notes_on_the_results": {"notes": ["Our DFT code calculated the response to a field and the vibrations at Γ by perturbation theory in PBEsol, for the relaxed crystal. The k-mesh may be coarse for the vibrations. It wasn't refined further, since a small error in their forces would change the static permittivity by under 4%.", "Electronic permittivity ε∞, with the ions held: 5.83 along b, and from 5.68 to 6.04 in the plane of a and c, with a mean of 5.85. Well below the gap and above the vibrations, the mean gives a refractive index of 2.418, and the birefringence is 0.075.", "Born charges in e, as means over directions, with their range over an element's sites: Mg +2.20 to +2.57, Ga +2.46 to +2.56, S −1.91 to −1.77.", "Static permittivity, with the ions free and the cell held: 10.2 along b, and from 9.64 to 10.4 in the plane of a and c, with a mean of 10.1. Of the 4.22 that the ions add to the mean, 0.45 comes from the vibration at 295 cm⁻¹ (kinetic energy 50% S, 26% Mg and 24% Ga) and 0.34 from that at 73 cm⁻¹ (80% S and 13% Ga). The polar vibrations' mean frequency, weighted by what each adds and taken over inverse squares, is 156 cm⁻¹. That leaves out those under 73 cm⁻¹, which together add only 0.04.", "Optical vibrations at Γ, without the longitudinal shift, run from 54 to 439 cm⁻¹, and number 123. The lowest one's kinetic energy is 70% Ga and 30% S, and the highest one's 76% S and 24% Ga. With the field that a long polar wave brings, the polar vibrations reach 433 cm⁻¹ at most, so the highest frequency is still the 439 of one that isn't polar."]}, "run_times": {"this_calculation": ["Our DFT code, PBEsol DFPT Γ-point phonons, permittivity and Born charges with their ground state (42 atoms, 20 k-points, 20-point k-mesh for the density and further k-points of its own for the field's response): 5.3 min on 16 vCPUs (AMD EPYC)."]}}